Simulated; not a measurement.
{"property": "XPS core-level shifts at a defect", "host": "β-Si₃N₄", "formula": "Si3N4", "space_group": "P6_3/m", "defect": "Y on a site of Si", "symbol": "Y_Si(-1)", "charge": -1, "series": ["Core-level shifts of the host's atoms around a guest on a site of Si in β-Si₃N₄"], "method": "Every value is calculated by DFT, and not measured, in the plane-wave PAW program VASP 6.6.1. The cell has 168 sites, on a lattice from r²SCAN in our DFT code, with one mean-value k-point, a cutoff of 410 eV and the PAW files N, Si_GW and Y_sv. The start is the lowest state of this charge in an earlier search of many sites, shapes and spins, in r²SCAN and HSE06. Its relaxation is in the meta-GGA r²SCAN, as a closed shell. That state's bonds, charges and core levels are used to choose at most three atoms, within 5.5 Å of the defect. On that structure, r²SCAN, the screened hybrid HSE06 and the GGA PBEsol give each one's binding energy as the difference of two total energies (ΔSCF), without and with a whole core hole. Its electron leaves the cell, the valence electrons relax, and the atoms and the other core electrons are held. The hole has no spin, and there is no spin–orbit coupling. Such an energy holds a constant of the PAW file, so only its shift is given, from a reference in the same supercell. Our own code aligns each cell with the perfect one by its far atoms' core levels, and takes out the potential of a charged defect's images, as Kumagai and Oba's point charges (Phys. Rev. B 89, 195205) in the crystal's calculated static permittivity. Bader charges are from critic2, with the smooth valence density summed in the whole density's basins, so they can differ from all-electron ones. The warm-ups start from neutral atoms' density, which in a charged cell draws a harmless warning from VASP's mixer (BRMIX).", "definitions": "A positive shift is to a higher binding energy. It's that between two peaks of one sample, with one Fermi level, in the limit of few defects. A defect that moves the Fermi level also moves all the peaks together, which isn't counted. A charged defect's own potential is counted, with no screening by free carriers or by a nearby defect of the other sign. The initial-state part is from the Kohn–Sham core level in the ground state, and the screening part is the rest, which is negative where the electrons screen the hole better than at the reference. The final state is the one that an SCF with a closed shell reached, and there are no satellites, widths or intensities. Few atoms lie beside a dilute defect, so a shift doesn't show that its peak could be seen. A small v is a vacancy.", "lab_check": "This method missed its lab check, whose mark was a mean miss of 25%. On 36 shifts of a host's atom with one or two known bonds changed, r²SCAN's mean miss was 0.63 eV, or 56% of the measured shifts' mean size (59% in HSE06 and 52% in PBEsol). Of the 34 that were measured at 0.3 eV or more, it gave 33 the right sign and 1 almost no shift, but it gave the smaller shift of Si–H in silicon the wrong sign. All are lines of O, C, Si, Ge or As, so no metal's line was checked, and none was measured at a lone defect in a bulk crystal. They are of the same bond at a surface, at an interface or in a film, where its strain, screening and charge differ. Our shift was too large in 13 of the 14 where our defect was charged (mostly O–H), and too small in 15 of the 22 where it was neutral. On 6 shifts between two forms of a guest, mostly in heavily doped or implanted samples, r²SCAN's mean miss was 2.55 eV (89%), with every sign right. Most of that miss is from two shifts in SiO₂ between forms of opposite charge, which it made about 2.5 times too large.", "known_error": "In our tests in r²SCAN, a cell about twice as large moved 35 shifts at 16 charged defects by a mean 0.02 eV (1.5% of their mean size) and at most 0.08, and 12 shifts at 6 neutral ones by a mean 0.04 eV (6%) and at most 0.15, at a deep defect in silicon. A cutoff of 600 eV with harder PAW files for the light elements moved 20 shifts by a mean 0.01 eV (0.7%). Like atoms' core levels in the perfect cells differ by up to 0.04 eV, and mostly by under 0.01, so a shift of under 0.1 eV means little. Searching 47 defects again, with three times the random moves, found a state that was over 0.1 eV lower at 5 of their 154 stable charges (3%), all in oxides.", "notes": ["Y's own line isn't given, as this defect is the reference for Y's other forms in this crystal.", "In our tests on a few gas molecules, the frozen core of this PAW file for Si made Si 2p shifts about 10% larger than all-electron ΔSCF's in PySCF with bonds to F or Cl, and about 20% with bonds to O."], "lines": [{"line": "N 1s", "atom": "N2", "which": "the N whose bonds the defect changes most, or one of several such, which is on or near a site of its own, 2.1 Å from the nearest part of the defect", "neighbours_in_r²SCAN": "2 Si at 1.65 Å and 1 Y at 2.10 Å", "Bader_charge_in_r²SCAN_e": -2.22, "against": "the line of N on the same kind of site in the perfect crystal", "shift_eV": {"r²SCAN": -2.1, "HSE06": -2.11, "PBEsol": -2.0}, "shift_from_the_mean_line_of_all_its_sites_eV": {"r²SCAN": -2.0, "HSE06": -2.01, "PBEsol": -1.9}, "agreement_between_methods": "The three methods agree on the sign. They span 0.11 eV, or 5% of their mean size.", "parts_in_r²SCAN_eV": {"initial_state": -2.0, "screening": -0.1}, "alignment_and_images_included_in_r²SCAN_eV": -0.38, "reference_sites_in_r²SCAN": [{"is_this_atom's": true, "share": 0.75, "neighbours": "3 Si at 1.73 to 1.74 Å", "Bader_charge_e": -2.31, "shift_from_the_mean_eV": 0.1}, {"share": 0.25, "neighbours": "3 Si at 1.73 Å", "Bader_charge_e": -2.31, "shift_from_the_mean_eV": -0.3}]}, {"line": "Si 2p", "atom": "Si13", "which": "of the Si at and around the defect, the one with the largest initial-state shift, which is on or near a site of its own, 3.2 Å from the nearest part of the defect", "neighbours_in_r²SCAN": "4 N at 1.65 to 1.74 Å", "Bader_charge_in_r²SCAN_e": 3.09, "against": "the line of Si in the perfect crystal", "shift_eV": {"r²SCAN": -0.9, "HSE06": -0.91, "PBEsol": -0.87}, "agreement_between_methods": "The three methods agree on the sign. They span 0.04 eV, or 4% of their mean size.", "parts_in_r²SCAN_eV": {"initial_state": -0.9, "screening": 0.0}, "alignment_and_images_included_in_r²SCAN_eV": -0.36, "reference_sites_in_r²SCAN": [{"neighbours": "4 N at 1.73 to 1.74 Å", "Bader_charge_e": 3.08}]}], "structure_in_r²SCAN": {"shape": "One Y lies on a 4-fold site of Si, with 5 N at 2.10 to 2.83 Å.", "largest_force_eV_per_Å": 0.03, "triplet_above_the_closed_shell_at_this_structure_and_k_point_eV": 5.13, "nearest_and_most_shifted_atoms": {"columns": "atom, x, y and z (Å from the defect's middle), Bader charge (e), and initial-state shift (eV; N 1s and Si 2p) from its own site in the perfect crystal, or for one of the defect's own atoms from its reference", "rows": ["Y1 0.000 0.000 0.000 +2.01 –", "N2 0.099 -1.030 -1.831 -2.22 -2.00", "N3 0.096 -1.030 1.832 -2.22 -1.99", "N4 -1.556 1.425 0.005 -2.21 -1.87", "N5 1.692 1.283 -0.002 -2.22 -1.71", "N6 -2.572 -1.177 0.002 -2.32 +0.02", "Si7 -2.960 0.560 0.005 +3.08 -0.74", "Si8 0.135 0.104 -3.026 +3.09 -0.87", "Si9 0.134 0.104 3.027 +3.09 -0.87", "Si10 0.317 -2.644 1.547 +3.08 -0.77", "Si11 0.317 -2.644 -1.552 +3.08 -0.76", "N12 1.130 -2.953 -0.002 -2.31 -0.16", "Si13 -1.131 3.018 -0.004 +3.09 -0.90", "Si14 2.365 1.698 1.465 +3.09 -0.79", "Si15 2.365 1.699 -1.468 +3.09 -0.78", "N16 -1.256 1.165 -2.911 -2.31 -0.26"]}, "primitive_cell_Å": ["0.0000 0.0000 -2.9061", "3.8027 -6.5865 0.0000", "-7.6055 0.0000 0.0000"], "supercell_matrix": [[0, 2, 1], [0, 1, -1], [-4, -1, 0]], "nearest_image_Å": 13.2}, "run_times": ["r²SCAN relaxation in VASP, with core levels and a triplet's single point (168 atoms): 532 s on 16 vCPUs (AMD EPYC).", "r²SCAN relaxation of the perfect cell in VASP, with core levels and Bader charges (168 atoms): 447 s on 16 vCPUs (AMD EPYC).", "r²SCAN single point in VASP, and its Bader charges in critic2, 2 runs (168 atoms): 265 to 285 s each on 16 vCPUs (AMD EPYC).", "r²SCAN single points without a core hole and with each, in VASP, from a semilocal warm-up, 3 runs (168 atoms): 382 to 740 s each on 16 vCPUs (AMD EPYC, Intel Xeon).", "HSE06 single point without a core hole, in VASP, from a semilocal warm-up, 2 runs (168 atoms): 684 to 818 s each on 16 vCPUs (Intel Xeon).", "HSE06 single point with a core hole, in VASP, from a semilocal warm-up, 5 runs (168 atoms): 758 to 1,401 s each on 16 vCPUs (AMD EPYC, Intel Xeon).", "PBEsol single points without a core hole and with each, in VASP, from a semilocal warm-up, 3 runs (168 atoms): 148 to 309 s each on 16 vCPUs (AMD EPYC, Intel Xeon).", "PBEsol single point without a core hole, in VASP, from a semilocal warm-up (168 atoms): 168 s on 16 vCPUs (AMD EPYC)."]}